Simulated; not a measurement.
{"formula": "Pd2Zn3", "space_group": "R-3m", "property": "Bader charges", "method": {"name": "r²SCAN, with Bader's analysis of the density", "program": "our DFT code", "known_error": "In our tests on over 100 crystals, our DFT code's and VASP's mean charges of an element differed by 0.01 e in the median, and by about 0.3 e at most, in perchlorates, where our DFT code's match a calculation with all the electrons."}, "notes": ["Sites are numbered by element in the order of the structure's list, and are given only where an element's atoms differ by 0.05 e or more.", "A Bader charge is not an oxidation state: in a salt it's usually smaller, and in an alloy it also counts how the atoms share the space.", "Our own script averages the atoms' charges, and gives any maximum of the density on a bond between two like atoms of a non-metal or metalloid to those atoms.", "Electrons between the atoms, as in an electride, count as an atom's unless the density has a maximum there."], "values": {"mean_charges_e": {"Pd": -0.52, "Zn": 0.35}, "charges_of_unlike_sites_e": {"Zn1": 0.41, "Zn2": 0.32}, "mean_basin_volumes_Å3": {"Pd": 17.0, "Zn": 12.1}}, "structure": {"cell": {"a": 4.199, "c": 13.798}, "sites": [["Pd", "6c", 0, 0, 0.3977], ["Zn", "3a", 0, 0, 0], ["Zn", "6c", 0, 0, 0.2012]], "relaxed_in": "r²SCAN", "starting_structure": "a calculated one from the Alexandria database"}, "ground_state": {"method": "r²SCAN", "program": "our DFT code", "energy_above_hull_meV_per_atom": 41, "magnetic_order": "none"}, "notes_on_the_results": {"notes": ["The remaining notes are on the crystal's structure and ground state.", "The crystal's relaxation began in space group C2/m with 5 atoms in the primitive cell, and ended within 0.03 Å of the higher symmetry of space group R-3m."]}, "run_times": {"this_property": ["Our DFT code, r²SCAN single point with Bader charges (5 atoms, 1,296 k-points): 57 s on 4 vCPUs (Intel Xeon)."]}}